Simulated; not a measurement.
{"material": "amorphous SiO₂/largely crystalline HfO₂ with an oxide layer of 75% Po and 25% Ga", "family": "dipole layers between amorphous silica and largely crystalline hafnia", "design": {"dopant": "Po", "codopant": "Ga", "share": 25}, "added_cations_1e14_per_cm2": {"Ga": 1.81, "Po": 5.44}, "method": "Learned potentials made this structure. NEP89 quenched the two films, and PET-MAD relaxed them, and then, with every mass set to 25 u, melted the middle of the stack at 5000 K, held it at 3200 K for 4.5 ps, cooled it to 1400 K in 9 ps and then to 100 K, and relaxed it. r²SCAN at 500 eV (PAW, Γ point, dipole correction) then relaxed it for up to 12 steps, towards 0.12 eV/Å. Atoms tagged 0 stayed where the potentials put them, and those tagged 2 moved as one body. The undoped stacks' and crystalline oxides' values were calculated beforehand in the DFT code, with the same PAW files. A threshold shift is the vacuum step of a blank, which is the same stack with a layer of HfO₂, less this stack's.", "check_against_measurements": "This method missed its check: for six elements, differences between mean shifts were 0.32 V off, where 0.25 was allowed and predicting no change gives 0.44. That supports a large change's direction, and not its size. The other quantities are unchecked. No measured shift was compared for Ga. No measured shift was compared for Po.", "limits": "There is no silicon channel, gate metal or fixed charge, and the layer was put at the interface by hand. The potentials have no explicit long-range electrostatics. PET-MAD's energies favour large dipoles more than r²SCAN's do, so it probably exaggerates differences between layers. The slab's free faces can set its gap. The melt's height is fixed by an assumed volume for each oxide, which the added thickness mostly repeats.", "note": "This is one small glass. Its step scatters from glass to glass by 0.6 to 1.2 V, depending on the layer, so only the mean of many is a prediction. A state's shares are as the DFT code divides it among the atoms, and another division would give other shares.", "zero_of_the_shifts": "The blank only adds HfO₂ to HfO₂, which should shift nothing, yet its vacuum step lies 0.26 ± 0.05 V from that of the stack with no layer, for an unknown cause. So the zero of these shifts is unsure by about that much, and those from the blank were mostly more negative than the measured ones.", "threshold_shift_of_all_cells_V": {"mean": -0.705, "standard_error": 0.066, "cells": 123, "mean_from_the_stack_with_no_layer": -0.446}, "r2SCAN": {"vacuum_step_hafnia_less_silica_eV": -0.554, "slab_gap_eV": 2.903, "highest_filled_state_shares": {"O": 0.95, "Si": 0.0, "Hf": 0.04, "Po": 0.0, "Ga": 0.0}, "lowest_empty_state_shares": {"O": 0.43, "Si": 0.02, "Hf": 0.01, "Po": 0.54, "Ga": 0.0}, "threshold_shift_V": -0.453, "largest_force_left_eV_per_angstrom": 0.157, "dopants": {"Ga": {"effective_coordination_number": 4.57, "oxygen_bond_angstrom": 1.914, "share_of_its_oxygens_on_Si": 0.11, "share_of_its_oxygens_on_Hf": 0.78}, "Po": {"effective_coordination_number": 3.6, "oxygen_bond_angstrom": 2.08, "share_of_its_oxygens_on_Si": 0.33, "share_of_its_oxygens_on_Hf": 0.57}}, "Si_O_Si_bridges": 44, "oxygens_on_one_Si": 8, "O_O_bonds": 0}, "structure_from_the_learned_potentials": {"cell_angstrom": [10.5, 10.5, 29.0], "elements": "O Si O Si O O O O O O Si O Si O O O O Si O Si O O O Si O O Si O O O O Si Si Si O O Si O Si O O O O O O O Si Si Si O Si O Si Si O Si O O O O Si O Si Si O O O O O O Si O O Hf O O Hf Hf Hf Hf O Hf O O Hf O Hf Hf Hf Hf O Hf O O O Hf O O Hf Hf O O O O O O O O O O O Hf Hf O O O O O Hf O Hf Hf O Hf Hf O O O Hf O O O O O O O Hf O O O O O O O Po O Po Po O Po O O Ga O O O O O O Ga O Po O O Po O O", "tags": "01110011101001001010010001100110000011100011000111010000011110111111101121121222211212222111122112211222212212121121222121121112222112111112121111111111111111111111111", "positions_angstrom": [[3.092, 1.121, 7.433], [0.647, 8.093, 11.637], [5.448, 6.019, 9.402], [5.96, 9.253, 10.798], [2.183, 6.984, 5.641], [3.866, 6.94, 7.682], [1.664, 2.202, 9.418], [10.428, 7.626, 10.254], [2.461, 0.761, 11.522], [9.058, 6.115, 8.351], [2.825, 9.894, 10.651], [5.565, 9.463, 7.274], [1.804, 0.98, 8.398], [0.336, 5.145, 10.108], [3.583, 2.873, 5.618], [0.832, 9.074, 6.28], [7.622, 1.392, 10.01], [8.568, 6.41, 6.84], [2.066, 10.115, 9.237], [7.041, 9.083, 7.836], [3.903, 4.361, 7.916], [0.717, 7.007, 12.816], [1.005, 6.893, 7.953], [4.42, 4.039, 6.401], [9.868, 6.897, 5.951], [5.95, 7.949, 11.771], [7.571, 1.24, 11.638], [9.535, 0.22, 5.272], [8.294, 2.97, 7.901], [0.738, 2.962, 11.681], [4.423, 9.713, 10.473], [8.001, 0.454, 5.804], [0.483, 0.132, 6.006], [3.167, 1.306, 5.827], [6.786, 10.088, 5.067], [8.024, 4.979, 6.218], [3.368, 4.802, 11.506], [6.921, 2.509, 12.414], [10.188, 4.102, 11.192], [7.524, 7.674, 7.082], [7.779, 2.079, 5.626], [0.487, 0.898, 7.453], [6.851, 8.996, 9.449], [9.621, 4.679, 12.605], [7.997, 10.326, 7.334], [5.934, 3.531, 6.608], [3.774, 6.914, 6.038], [7.845, 2.886, 9.444], [1.996, 2.241, 11.001], [2.174, 8.605, 11.357], [7.532, 3.424, 6.55], [4.98, 4.906, 11.717], [3.947, 5.738, 8.789], [5.308, 9.598, 5.677], [4.627, 8.132, 5.326], [0.841, 7.464, 6.429], [4.285, 0.281, 5.26], [6.478, 3.718, 9.698], [6.632, 10.406, 11.756], [10.288, 9.334, 12.16], [9.682, 10.36, 13.224], [4.343, 5.45, 5.573], [10.463, 6.426, 9.16], [6.09, 5.056, 10.52], [9.02, 3.424, 10.364], [2.487, 5.163, 12.788], [3.267, 3.196, 11.256], [3.011, 5.62, 10.116], [3.492, 5.055, 16.218], [1.712, 0.873, 5.195], [1.773, 6.268, 13.811], [8.513, 9.684, 14.142], [3.811, 3.118, 21.927], [6.74, 8.2, 18.695], [0.284, 0.444, 14.277], [9.011, 8.364, 23.881], [1.454, 8.556, 18.506], [10.308, 3.113, 23.509], [2.397, 8.366, 22.408], [5.06, 3.114, 23.511], [6.532, 10.114, 22.119], [6.484, 1.68, 18.348], [8.215, 6.905, 13.571], [9.06, 6.613, 21.924], [9.505, 10.288, 19.852], [9.011, 1.366, 23.881], [10.308, 6.613, 23.509], [10.309, 10.113, 23.51], [7.645, 1.364, 22.406], [3.774, 2.929, 16.382], [2.655, 8.326, 20.253], [3.897, 3.251, 19.814], [0.025, 1.753, 19.634], [9.06, 10.113, 21.924], [3.762, 8.367, 23.885], [6.621, 4.961, 18.734], [0.17, 6.959, 17.892], [3.762, 4.87, 23.885], [2.396, 4.867, 22.41], [3.967, 6.603, 19.792], [5.169, 1.532, 19.879], [0.952, 4.864, 23.932], [3.762, 1.367, 23.884], [9.012, 4.865, 23.882], [1.283, 6.616, 22.12], [2.961, 10.045, 18.3], [9.062, 3.114, 21.923], [6.205, 8.363, 23.929], [7.903, 4.908, 20.341], [6.533, 3.113, 22.12], [2.93, 7.246, 14.306], [5.059, 10.113, 23.51], [5.545, 10.066, 16.259], [1.81, 1.446, 16.64], [6.204, 1.364, 23.932], [3.111, 2.089, 14.623], [1.282, 3.114, 22.122], [1.283, 10.116, 22.121], [7.646, 4.864, 22.406], [7.882, 8.23, 20.338], [2.395, 1.365, 22.41], [9.424, 6.617, 19.717], [10.469, 8.387, 19.983], [7.645, 8.364, 22.406], [4.196, 10.148, 19.823], [5.212, 4.886, 20.157], [7.208, 8.69, 16.315], [3.811, 10.115, 21.926], [5.059, 6.613, 23.51], [6.532, 6.613, 22.119], [3.811, 6.617, 21.925], [2.676, 1.354, 20.254], [7.94, 1.3, 20.119], [0.954, 8.364, 23.933], [2.665, 3.054, 18.202], [7.379, 0.841, 16.556], [9.23, 3.223, 19.828], [7.86, 3.256, 18.31], [2.715, 4.921, 20.296], [0.954, 1.363, 23.933], [0.422, 10.306, 18.406], [6.204, 4.863, 23.931], [5.173, 8.318, 20.051], [10.348, 4.815, 19.448], [6.583, 8.112, 13.794], [7.399, 5.554, 11.327], [2.035, 10.415, 15.316], [8.875, 9.938, 16.341], [2.708, 6.808, 18.086], [7.691, 4.938, 13.245], [5.328, 0.189, 14.353], [5.456, 6.577, 18.251], [4.197, 6.676, 15.514], [4.803, 1.301, 16.947], [9.027, 1.017, 12.308], [1.15, 8.948, 16.358], [8.41, 9.577, 18.355], [5.741, 6.344, 14.435], [5.405, 3.239, 14.948], [1.659, 1.283, 18.588], [4.558, 8.395, 16.105], [4.874, 1.995, 13.48], [7.978, 6.52, 18.323], [0.975, 5.661, 15.116], [1.43, 5.418, 17.201], [5.309, 3.451, 18.049], [5.836, 10.056, 18.387]]}, "structure_after_r2SCAN": {"cell_angstrom": [10.5, 10.5, 29.0], "elements": "O Si O Si O O O O O O Si O Si O O O O Si O Si O O O Si O O Si O O O O Si Si Si O O Si O Si O O O O O O O Si Si Si O Si O Si Si O Si O O O O Si O Si Si O O O O O O Si O O Hf O O Hf Hf Hf Hf O Hf O O Hf O Hf Hf Hf Hf O Hf O O O Hf O O Hf Hf O O O O O O O O O O O Hf Hf O O O O O Hf O Hf Hf O Hf Hf O O O Hf O O O O O O O Hf O O O O O O O Po O Po Po O Po O O Ga O O O O O O Ga O Po O O Po O O", "tags": "01110011101001001010010001100110000011100011000111010000011110111111101121121222211212222111122112211222212212121121222121121112222112111112121111111111111111111111111", "positions_angstrom": [[3.092, 1.121, 7.433], [0.814, 8.092, 11.554], [5.448, 6.039, 9.389], [6.01, 9.248, 10.78], [2.183, 6.984, 5.641], [3.866, 6.94, 7.682], [1.661, 2.203, 9.41], [10.49, 7.611, 10.237], [2.539, 0.777, 11.481], [9.058, 6.115, 8.351], [2.915, 9.909, 10.601], [5.565, 9.463, 7.274], [1.804, 0.98, 8.398], [0.361, 5.111, 10.056], [3.583, 2.873, 5.618], [0.832, 9.074, 6.28], [7.568, 1.403, 9.916], [8.568, 6.41, 6.84], [2.094, 10.116, 9.222], [7.041, 9.083, 7.836], [3.903, 4.361, 7.916], [0.824, 7.04, 12.752], [1.005, 6.893, 7.953], [4.42, 4.039, 6.401], [9.868, 6.897, 5.951], [5.918, 7.979, 11.776], [7.679, 1.21, 11.533], [9.535, 0.22, 5.272], [8.294, 2.97, 7.901], [0.776, 2.97, 11.68], [4.52, 9.821, 10.42], [8.001, 0.454, 5.804], [0.483, 0.132, 6.006], [3.167, 1.306, 5.827], [6.786, 10.088, 5.067], [8.024, 4.979, 6.218], [3.399, 4.842, 11.494], [7.113, 2.462, 12.386], [10.223, 4.096, 11.168], [7.524, 7.674, 7.082], [7.779, 2.079, 5.626], [0.487, 0.898, 7.453], [6.889, 8.951, 9.438], [9.679, 4.737, 12.554], [7.997, 10.326, 7.334], [5.934, 3.531, 6.608], [3.774, 6.914, 6.038], [7.852, 2.908, 9.436], [2.025, 2.255, 10.982], [2.359, 8.544, 11.243], [7.532, 3.424, 6.55], [5.019, 4.897, 11.703], [3.947, 5.738, 8.789], [5.308, 9.598, 5.677], [4.627, 8.132, 5.326], [0.841, 7.464, 6.429], [4.285, 0.281, 5.26], [6.506, 3.762, 9.703], [6.788, 10.356, 11.703], [10.602, 9.437, 12.021], [9.911, 10.482, 12.994], [4.343, 5.45, 5.573], [10.473, 6.412, 9.147], [6.122, 5.107, 10.509], [9.036, 3.404, 10.369], [2.573, 5.205, 12.799], [3.274, 3.247, 11.187], [3.02, 5.657, 10.117], [3.664, 5.249, 16.016], [1.712, 0.873, 5.195], [1.878, 6.355, 13.79], [8.761, 9.816, 13.927], [4.041, 3.457, 21.56], [6.97, 8.528, 18.343], [0.462, 0.712, 14.005], [9.242, 8.704, 23.514], [1.657, 8.874, 18.166], [10.539, 3.452, 23.142], [2.627, 8.705, 22.041], [5.291, 3.453, 23.144], [6.762, 10.453, 21.752], [6.701, 2.026, 18.015], [8.345, 7.022, 13.472], [9.291, 6.952, 21.556], [9.752, 10.638, 19.525], [9.242, 1.706, 23.514], [10.538, 6.952, 23.142], [10.54, 10.452, 23.143], [7.876, 1.703, 22.038], [3.924, 3.202, 16.022], [2.886, 8.672, 19.88], [4.149, 3.593, 19.457], [0.234, 2.122, 19.291], [9.291, 10.452, 21.557], [3.993, 8.706, 23.518], [6.835, 5.298, 18.364], [0.409, 7.246, 17.662], [3.992, 5.209, 23.518], [2.626, 5.206, 22.042], [4.201, 6.956, 19.428], [5.387, 1.869, 19.536], [1.183, 5.203, 23.564], [3.992, 1.706, 23.517], [9.242, 5.204, 23.515], [1.514, 6.955, 21.753], [3.251, 10.285, 17.841], [9.292, 3.453, 21.556], [6.435, 8.702, 23.562], [8.129, 5.251, 19.963], [6.764, 3.452, 21.753], [3.018, 7.378, 14.234], [5.29, 10.452, 23.143], [5.715, 10.392, 15.98], [1.949, 1.77, 16.331], [6.434, 1.702, 23.565], [3.251, 2.303, 14.293], [1.513, 3.453, 21.755], [1.513, 10.455, 21.754], [7.877, 5.203, 22.039], [8.106, 8.526, 19.971], [2.626, 1.704, 22.043], [9.627, 6.97, 19.38], [10.682, 8.747, 19.662], [7.876, 8.703, 22.039], [4.401, 10.468, 19.445], [5.444, 5.242, 19.798], [7.417, 9.022, 16.035], [4.041, 10.454, 21.559], [5.29, 6.952, 23.142], [6.762, 6.952, 21.752], [4.042, 6.956, 21.558], [2.904, 1.634, 19.879], [8.166, 1.65, 19.733], [1.184, 8.703, 23.566], [2.871, 3.345, 17.885], [7.571, 1.18, 16.203], [9.409, 3.559, 19.472], [8.077, 3.604, 17.917], [2.928, 5.278, 19.863], [1.184, 1.702, 23.566], [0.704, 10.658, 18.125], [6.434, 5.202, 23.564], [5.408, 8.645, 19.686], [10.563, 5.122, 19.067], [6.71, 8.232, 13.735], [7.427, 5.625, 11.303], [2.181, 10.705, 15.071], [9.068, 10.294, 16.043], [2.969, 7.165, 17.675], [7.797, 5.086, 13.212], [5.456, 0.433, 14.079], [5.663, 6.905, 17.851], [4.332, 6.903, 15.444], [4.997, 1.631, 16.635], [9.208, 1.02, 11.988], [1.189, 9.27, 16.042], [8.67, 9.895, 18.026], [5.908, 6.498, 14.4], [5.553, 3.492, 14.578], [1.854, 1.665, 18.278], [4.822, 8.678, 15.726], [5.021, 2.198, 13.161], [8.203, 6.854, 17.95], [1.079, 5.756, 15.082], [1.629, 5.644, 17.142], [5.52, 3.778, 17.721], [6.085, 10.404, 18.073]]}, "run_times": ["melt and quench of 2 cells with the learned potential PET-MAD, 64 runs (167 atoms): 2,151 to 11,276 s each on 4 vCPUs (AMD EPYC, Intel Xeon).", "r²SCAN relaxation, 127 runs (167 atoms): 520 to 3,984 s each on 16 vCPUs (AMD EPYC, Intel Xeon).", "HSE06 single point, 4 runs (167 atoms): 663 to 1,108 s each on 16 vCPUs (AMD EPYC, Intel Xeon)."]}